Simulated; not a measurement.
{"formula": "BaGeB2S6", "space_group": "P1", "property": "piezoelectric response", "method": {"name": "r²SCAN, from the Berry phases and stresses of strained cells, the Born charges and the vibrations at Γ, at 0 K", "program": "dft", "known_error": "In our tests of r²SCAN on three crystals like wurtzite, d₃₃ was 2 to 20% from the measured one, and a soft crystal's coefficients, or those whose electrons' and atoms' parts largely cancel, can be much further off."}, "notes": ["The coefficients are the independent ones of one domain, in Voigt's notation, with x along a and y in the plane of a and b. e is for a held strain, and d for a free crystal. Both change sign in the inverted crystal.", "The remaining notes are on the crystal's structure and ground state.", "The gap in r²SCAN is typically 20 to 30% too narrow, by our tests."], "values": {"largest_longitudinal_e_C_per_m2": 0.55, "largest_longitudinal_d_pC_per_N": 12.9, "largest_shear_d_pC_per_N": 25.7, "size_of_hydrostatic_d_pC_per_N": 4.5, "largest_longitudinal_g_mV_m_per_N": 135, "largest_thickness_coupling_k2_percent": 3.0, "largest_shear_thickness_coupling_k2_percent": 7.1, "largest_clamped_film_e31f_C_per_m2": 0.66, "largest_harvesting_figure_GPa": 4.7, "e_C_per_m2": {"e11": -0.03, "e12": 0.16, "e13": -0.08, "e14": -0.05, "e15": -0.02, "e16": -0.25, "e21": -0.07, "e22": 0.19, "e23": 0.04, "e24": -0.07, "e25": -0.03, "e26": 0.29, "e31": 0.0, "e32": -0.02, "e33": -0.48, "e34": -0.01, "e35": -0.19, "e36": -0.12}, "d_pC_per_N": {"d11": -0.8, "d12": 2.3, "d13": -0.9, "d14": 2.6, "d15": -0.3, "d16": -15.9, "d21": -0.7, "d22": 1.8, "d23": 0.5, "d24": -9.6, "d25": -0.2, "d26": 20.2, "d31": 1.3, "d32": 0.5, "d33": -6.0, "d34": 4.7, "d35": -5.7, "d36": -7.9}}, "structure": {"cell": {"a": 5.808, "b": 5.972, "c": 6.098, "alpha": 103.01, "beta": 98.23, "gamma": 100.74}, "sites": [["Ba", "1a", 0, 0, 0], ["Ge", "1a", 0.5357, 0.7843, 0.3986], ["B", "1a", 0.3787, 0.5214, 0.799], ["B", "1a", 0.8047, 0.3826, 0.5618], ["S", "1a", 0.108, 0.2837, 0.5994], ["S", "1a", 0.2628, 0.562, 0.0903], ["S", "1a", 0.4233, 0.8278, 0.7372], ["S", "1a", 0.6011, 0.1292, 0.3068], ["S", "1a", 0.6758, 0.4229, 0.8352], ["S", "1a", 0.8702, 0.6635, 0.451]], "relaxed_in": "r²SCAN", "starting_structure": "a guess, made by putting other elements into another crystal's structure, and relaxing or resizing it with learned potentials"}, "ground_state": {"method": "r²SCAN", "program": "dft", "energy_above_hull_meV_per_atom": 0, "magnetic_order": "none"}, "notes_on_the_results": {"notes": ["Elastic constants, with the atoms free and no field: C₁₁ = 114, C₁₂ = 20.5, C₁₃ = 29.7, C₂₂ = 102, C₂₃ = 16.0, C₃₃ = 94.4, C₄₄ = 24.9, C₅₅ = 40.4 and C₆₆ = 17.3 GPa, among others.", "The longitudinal e is largest in size along (x, y, z) = (0.30, 0.09, 0.95), at −0.55 C/m². Of that, +0.19 comes from the electrons with the atoms held, and −0.74 from the atoms' shifts.", "A plate's most nearly longitudinal thickness vibration has a coupling k² of up to 3.0%, with the plate's normal along (x, y, z) = (0.26, −0.04, 0.96). Along it, the static permittivity with the cell held is 11.7, and the stiffness against stretching is 90 GPa. A shear thickness vibration's k² is up to 7.1%, with the normal along (x, y, z) = (−0.09, 0.98, −0.15). Its motion is along (x, y, z) = (0.80, 0.00, −0.60), with an e of 0.31 C/m² in size and a stiffness at zero field of 13.8 GPa. The static permittivity along that normal is 10.3.", "In a film that its substrate holds in the plane, the transverse coefficient e₃₁,f, which is the charge on its faces for a stretch in the plane, is up to 0.66 C/m² in size, with the film's normal along (x, y, z) = (0.59, −0.75, 0.28). With that normal, e₃₁,f is −0.66 C/m² for a stretch along (x, y, z) = (0.79, 0.62, 0.00), against −0.20 for one across that. Of the −0.66, +0.25 comes from the electrons with the atoms held, and −0.91 from the atoms' shifts, to which the vibration at 73 cm⁻¹ (64% Ba, 21% S and 12% Ge, by kinetic energy) gives −0.53. The harvesting figure e₃₁,f²/ε is up to 4.7 GPa, with the normal along (x, y, z) = (0.62, −0.75, 0.24), where the film's relative permittivity is 10.4.", "In size, the largest longitudinal d is 12.9 pC/N, along (x, y, z) = (−0.70, 0.72, 0.00). The largest voltage coefficient g of a plate with electrodes on its faces, which is d over the free crystal's permittivity, both along its normal, is 135 mV m/N, along (x, y, z) = (−0.70, 0.71, 0.06). The largest shear coefficient of any cut is 25.7 pC/N in size, with the field along (x, y, z) = (−0.22, 0.94, −0.25), and the shear in a plane that contains the field. The hydrostatic coefficient, which is the polarisation that an equal pressure on all sides gives, is 4.5 pC/N in size."]}, "run_times": {"this_property": ["r²SCAN DFPT Γ-point phonons, permittivity and Born charges with their ground state (10 atoms, 48 k-points, further k-points of its own for the field's response): 49 s on 16 vCPUs (Intel Xeon).", "r²SCAN single point with Berry-phase polarisation, 13 runs (10 atoms, 100 k-points): 25 to 34 s each on 4 vCPUs (Intel Xeon), summing to 6.8 min.", "Together these used 40 vCPU-minutes."]}}